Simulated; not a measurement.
{"formula": "PbGa2I2Br2", "space_group": "C2/m", "property": "spin–orbit splittings at the band edges", "method": {"name": "r²SCAN with spin–orbit coupling", "program": "dft", "known_error": "In our tests on 11 semiconductors with no atom heavier than tellurium, r²SCAN's split-off energies were typically 5% under the measured ones (in Carrier and Wei, arXiv:cond-mat/0403409), while its gaps are usually too narrow, and its spin splittings have had only one test against measurement (Sakano et al., arXiv:1205.3005)."}, "notes": ["The bands, and so the gap, were made self-consistent with spin–orbit coupling, with no atom moved.", "The crystal has an inversion, which with time reversal keeps every level twofold, so no band's spins are split.", "Coordinates of k are in the reciprocal axes of the conventional cell.", "The remaining notes are on the crystal's structure and ground state.", "Without spin–orbit coupling, the gap in r²SCAN+rVV10 of a halide of Tl or Pb is typically about 10% too narrow.", "With spin–orbit coupling a gap in r²SCAN+rVV10 is usually too narrow, so it needn't be nearer the real one than the gap without."], "values": {"r²SCAN_gap_without_the_coupling_eV": 2.46, "r²SCAN_gap_with_the_coupling_eV": 2.14, "valence_top_at": "near k = (1, 0.4, 0)", "conduction_bottom_at": "zone-boundary point k = (0, 0, 0.5)", "valence_spin_splitting_meV": 0, "valence_spin_splitting_coefficient_α_eV_Å": 0, "conduction_spin_splitting_meV": 0, "conduction_spin_splitting_coefficient_α_eV_Å": 0}, "structure": {"cell": {"a": 14.865, "b": 4.403, "c": 8.864, "beta": 120.03}, "sites": [["Pb", "2a", 0, 0, 0], ["Ga", "4i", 0.129, 0, 0.5336], ["I", "4i", 0.4519, 0, 0.215], ["Br", "4i", 0.2172, 0, 0.3059]], "relaxed_in": "r²SCAN+rVV10", "starting_structure": "a calculated one from the Alexandria database"}, "ground_state": {"method": "r²SCAN+rVV10", "program": "dft", "energy_above_hull_meV_per_atom": 105, "magnetic_order": "none"}, "notes_on_the_results": {"notes": ["Without the coupling, neither edge is a threefold level that lies clear of the other bands, so no split-off energy is given."]}, "run_times": {"this_property": ["r²SCAN single point, 2 runs (7 atoms): 6 s (45 k-points) and 16 s (189 k-points) on 4 vCPUs (Intel Xeon).", "r²SCAN single point with band energies, 3 runs (7 atoms, 45 k-points): from 23 s (bands at 61 k-points) to 30 s (bands at 100 k-points) on 4 vCPUs (Intel Xeon), summing to 76 s.", "r²SCAN+SOC single point with band energies (7 atoms, 45 k-points, with a search for the band edges over many further k-points): 14 s on 16 vCPUs (Intel Xeon).", "Together these used 10 vCPU-minutes."]}}